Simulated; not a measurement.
{"formula": "Ti2FeRu3Rh2B2", "space_group": "P2/m", "property": "magnetic ground state among collinear orders", "method": {"name": "r²SCAN", "program": "dft", "known_error": "On metals of V to Ni other than oxides and halides in our tests, it told rightly whether a magnet has a net moment or is an antiferromagnet in 82 of 96, made strong magnets' net moments 14% too large on average, and gave moments to 13 of 22 that have no magnetic order. Its competing phases and elements may have used any of our builds. Put on one zero, their energies agreed within 0.13 meV per atom in nine of ten, but about one magnetic run in fifty ended in another state."}, "notes": ["The moments are spins alone, and a site's is that within a sphere whose radius is about 0.4 of its atom's shortest bond.", "A label such as Ti1 counts that element's sites, in the structure's order.", "The polarisation is averaged over about 0.1 eV.", "Moments that are too large can reverse the polarisation's sign, as they do in iron.", "r²SCAN puts the magnetic metals Cr, Fe and Co too low in energy beside many of their compounds, so one that has been made can seem unstable, most of all where that element is among its competing phases.", "In our tests r²SCAN made most magnetic metals' net moments too large, a few by over half. A weak moment can be several times too large, and even a large one may not be real."], "caution": "Some of these results are doubtful; see the notes after them.", "structure": {"cell": {"a": 9.077, "b": 2.991, "c": 9.158, "beta": 90.12}, "sites": [["Ti", "2m", 0.1774, 0, 0.6841], ["Ti", "2m", 0.3205, 0, 0.1731], ["Fe", "1a", 0, 0, 0], ["Fe", "1g", 0.5, 0, 0.5], ["Ru", "2n", 0.0733, 0.5, 0.2145], ["Ru", "2n", 0.2139, 0.5, 0.9277], ["Ru", "2n", 0.4296, 0.5, 0.7139], ["Rh", "1e", 0.5, 0.5, 0], ["Rh", "1f", 0, 0.5, 0.5], ["Rh", "2n", 0.2852, 0.5, 0.4285], ["B", "2m", 0.1239, 0, 0.3719], ["B", "2m", 0.3748, 0, 0.8724]], "relaxed_in": "r²SCAN", "starting_structure": "a calculated one from the Materials Project"}, "values": {"magnetic_order": "ferrimagnetic", "kind_of_order_is_decided_in_this_method": true, "net_moment_μB_per_formula_unit": 0.33, "magnetisation_T": 0.031, "site_moments_μB": {"Ti1": 0.05, "Ti2": 0.05, "Fe1": -3.2, "Fe2": 3.32, "Ru1": -0.18, "Ru2": -0.18, "Ru3": 0.19, "Rh2": 0.03, "Rh3": 0.3}, "spin_polarisation_at_fermi_level_percent": 6, "list_of_orders": [{"order": "the ground state's order (spins opposed in none of the Fe1–Fe1 pairs at 2.98 Å, none of the Fe2–Fe2 pairs at 2.98 Å and all of the Fe1–Fe2 pairs at 6.46 Å)", "energy_meV_per_magnetic_atom": -24}, {"order": "spins opposed in none of the Fe1–Fe1 pairs at 2.98 Å, none of the Fe2–Fe2 pairs at 2.98 Å and half of the Fe1–Fe2 pairs at 6.46 Å", "energy_meV_per_magnetic_atom": -18.4}, {"order": "parallel spins", "energy_meV_per_magnetic_atom": 0}, {"order": "spins opposed in all of the Fe1–Fe1 pairs at 2.98 Å, all of the Fe2–Fe2 pairs at 2.98 Å and all of the Fe1–Fe2 pairs at 6.46 Å", "energy_meV_per_magnetic_atom": 52}]}, "measured": ["Measured on Ti2FeRu3Rh2B2 (P4/mbm): saturation moment per atom 0.17 μB (5 K, at 7 T)."], "ground_state": {"method": "r²SCAN", "program": "dft", "energy_above_hull_meV_per_atom": 16}, "notes_on_the_results": {"notes": ["By their coarse meshes of k-points, the list's energies can be several meV off.", "Spins are parallel out to 5.98 Å, and opposed in all of the Fe1–Fe2 pairs at 6.45 Å and in all at 7.11 Å.", "This is the lowest state found from 16 collinear starts. The list's distances and energies, per Fe, are from rougher runs with fewer k-points, on the structure relaxed from parallel spins. With the two compared states relaxed and with the full k-points, this state lies 26 meV per Fe below parallel spins. The list leaves out further states, from −12.7 up."]}}